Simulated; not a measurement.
{"property": "formation energy and charge levels of a defect in a 2D semiconductor or insulator", "host": "monolayer phosphorene (black phosphorus)", "formula": "P", "defect": "the atoms of OH₂ on a site of P", "symbol": "OH₂_P", "series": ["Groups on a site of P, in monolayer phosphorene, with what is put in changing", "Monolayers with OH₂ on the site of an atom, with the host changing"], "method": "Plane-wave PAW DFT in our DFT code, on a free-standing monolayer that repeats only in its plane, with no symmetry and no vibrations. r²SCAN+rVV10 made 92 rough relaxations in a cell of 48 sites at one k-point, from different sites, remade bonds, random moves and net spins, and from the lowest neutral shapes among 120 relaxations in a learned potential. The search had no starts from the learned potential PET-MAD. In 3,051 other cases its starts gave a neutral form over 0.1 eV (4% of a typical gap) below the other first starts' in 1.0%, and such a form of another defect in 2.4%. That test covered only neutral states. r²SCAN+rVV10 relaxed the lowest few at each charge in the main cell of 144 sites at Γ, and HSE06, which has no dispersion here, relaxed the lowest few of those, and each charge's shape at the next. r²SCAN+rVV10 also tried HSE06's lowest. rev-vdW-DF2 relaxed only r²SCAN+rVV10's lowest, or failing that HSE06's. Each of these three functionals has its own lattice, which is held. Forces were brought under 0.025 eV/Å. The charges from −2 to +2 were tried. The screened hybrid is a single point on HSE06's structure. It is r²SCAN with a share of exact exchange that follows the sheet's calculated screening, from 7% at short range to 100% at long range. Spin–orbit coupling is only in the values that name it, which are single points with any moment along the normal. Each listed charge's lowest state in the main cell was tested by our DFT code's search for lower electronic states. A charged cell is corrected to a lone defect by our own form of the dielectric-slab correction (after Komsa and others, Phys. Rev. X 4, 031044), with r²SCAN+rVV10's static polarisabilities and the far atoms' potentials.", "lab_check_and_known_error": "This kind missed its lab check for levels, sites and ionisation energies, and passed it for the type of doping. The levels were measured by tunnelling in Mo and W dichalcogenides on substrates, while these sheets are free, and are themselves uncertain by 0.1 to 0.35 eV. With spin–orbit shifts added, HSE06's one-electron levels missed 21 measured depths by 0.30 eV on average (14% of the gap, against a mark of 10%), mostly by being shallower, and ordered 87% of clearly different pairs rightly. Its charge transition levels missed 12 by 0.29 eV (15%), the screened hybrid's by 0.27 (14%), and both ordered only 55% rightly. HSE06 had the measured type of doping in 24 of 26 cases, and the site, shape or spin in 10 of 14, some of them measured on thicker crystals, and two hosts' ionisation energies missed by 3% on average. Before doubtful measurements were set aside those were 25 of 29, 10 of 15 and, for three hosts, 6%. No formation energy was checked against a measurement. In r²SCAN+rVV10, and mostly in Mo and W dichalcogenides, a cell about twice as large moved formation energies and levels by 0.02 eV on average (under 1% of the mean energy or gap), though a shallow carrier's can move by 0.2. In that functional VASP repeated 49 formation energies to 0.02 eV on average (0.7% of their mean size), and 99 levels to under 0.01 eV (0.3% of the gap). In 59 cases from across this kind, a search with three times the starts found an HSE06 state that was over 0.1 eV lower (4% of a typical gap) at 10 of 195 charges, by up to 0.85 eV, though at none in a Mo or W dichalcogenide.", "definitions": "A defect counts as named while its guests stay near their sites and no other atom leaves its own by most of a bond. Other defects of the same atoms, such as swaps, weren't searched in full. Charge transition levels are thermodynamic, between the lowest shapes and spins found at each charge, and include the weakly screened energy of charging a sheet in vacuum. Of the band gaps, only the screened hybrid's and G₀W₀'s have that energy too, so a level just beyond another method's edge (a negative depth) can be inside a free sheet's gap. The screened hybrid's depths can be a few tenths of an eV too large, as its gap is mostly wider than G₀W₀'s and lacks spin–orbit coupling. A substrate or a dielectric would narrow the gap, and make donors and acceptors shallower. A carrier spreads over the cell if its mean weight on the outer half of the atoms is over 60% of that on all. A charge that is only such a carrier isn't counted, and a method that doesn't hold a charge has no value for its levels. A defect that is positive at mid-gap acts as a donor, and one that is negative as an acceptor, while a neutral one may still be a deep trap. There two charges are given where a level lies within 0.1 eV, and a neutral defect's spread carrier counts as given up. The screening length is 2π times the in-plane polarisability. One-electron levels are Kohn–Sham eigenvalues above that method's valence band, aligned by the far atoms with no charge correction. They're among the ten bands on either side of the last filled one, less those that spread over the cell. Without spin or spin–orbit coupling each holds two electrons. HSE06's solid reservoirs have r²SCAN+rVV10's cells, which are scaled to its own minimum unless they hold layers, chains or molecules. In a limit that is rich in one of the host's elements, the monolayer sets the other's, and no further compound is considered. A method in which the monolayer is unstable against its elements has no such limits. Heights count from the bent sheet, and nearest atoms are in Å from the defect's middle, with z along the normal. Moments are Hirshfeld's. A small v is a vacancy.", "notes": ["In HSE06 and r²SCAN+rVV10 neutral OH₂_P is metastable, since the same atoms are lower as another defect, which is described at the end. No barrier between them was calculated, and no other neutral value is of that form.", "OH₂_P(+1) is counted, in r²SCAN+rVV10 and the runs that start from it, with another shape. There: One O lies 1.07 Å outwards and 1.10 Å sideways from a site of P, with 1 H at 0.97 Å and 1 P at 1.65 Å. From it, that site's other neighbours are 2 P at 2.95 and 4.05 Å. One H lies 0.56 Å inwards and 0.87 Å sideways from a site of P, with 1 P at 1.43 Å. One H lies 1.63 Å outwards and 1.31 Å sideways from a site of P, with 1 O at 0.97 Å. The sheet bends by 0.2 Å across the cell.", "OH₂_P(+1) bends or strains the whole cell, so its energy depends on the cell's size.", "At the charge +2, r²SCAN+rVV10 didn't hold a further hole at the defect.", "At the charge -2, r²SCAN+rVV10 didn't hold a further electron at the defect."], "host_values": {"lattice_constants_Å": {"HSE06": [3.284, 4.583], "r²SCAN+rVV10": [3.288, 4.587], "rev-vdW-DF2": [3.309, 4.541]}, "bonds_in_HSE06_Å": {"P–P": [2.2, 2.23]}, "band_gap_eV": {"HSE06": 1.6, "screened hybrid": 2.15, "r²SCAN+rVV10": 1.03, "rev-vdW-DF2": 0.78, "r²SCAN+rVV10 with spin–orbit coupling": 1.03, "G₀W₀ from r²SCAN, on HSE06's structure": 2.18}, "valence_band_from_the_vacuum_eV": {"HSE06": -5.46, "screened hybrid": -5.76, "r²SCAN+rVV10": -5.2, "rev-vdW-DF2": -5.16, "r²SCAN+rVV10 with spin–orbit coupling": -5.2}, "static_screening_length_in_r²SCAN+rVV10_Å": 32.4}, "formation_energy_when_neutral_eV": {"caution": "Some of these results are doubtful; see the notes after them.", "from O₂ gas, H₂ gas and black P": {"HSE06": -0.93, "r²SCAN+rVV10": -1.11, "rev-vdW-DF2": -1.12}, "with P from the monolayer itself": {"HSE06": -0.92, "r²SCAN+rVV10": -1.02, "rev-vdW-DF2": -1.02}, "notes_on_the_results": {"caution": ["At the charge 0 the same atoms were 0.1 eV lower as another defect, in HSE06, which isn't counted."]}}, "charge_with_the_Fermi_level_at_mid_gap": {"HSE06": "0 or -1", "screened hybrid": "0 or -1", "r²SCAN+rVV10": "0 or -1", "rev-vdW-DF2": "0"}, "charges_stable_within_the_gap": {"HSE06": [0, -1], "screened hybrid": [1, 0, -1]}, "charge_transition_levels": [{"transition": "(+1/0)", "caution": "Some of these results are doubtful; see the notes after them.", "from_the_vacuum_eV": {"HSE06": -5.53, "screened hybrid": -5.6, "r²SCAN+rVV10": -5.5, "rev-vdW-DF2": -5.4, "r²SCAN+rVV10 with spin–orbit coupling": -5.5}, "above_the_valence_band_eV": {"HSE06": -0.08, "screened hybrid": 0.16, "r²SCAN+rVV10": -0.31, "rev-vdW-DF2": -0.24, "r²SCAN+rVV10 with spin–orbit coupling": -0.31}, "below_the_conduction_band_eV": {"HSE06": 1.67, "screened hybrid": 1.99, "r²SCAN+rVV10": 1.34, "rev-vdW-DF2": 1.02, "r²SCAN+rVV10 with spin–orbit coupling": 1.34}, "notes_on_the_results": {"caution": ["At the charge +1, r²SCAN+rVV10 has another shape or spin than HSE06, and rev-vdW-DF2 starts from that. At the charge 0 the same atoms were 0.1 eV lower as another defect, in HSE06, which isn't counted."]}}, {"transition": "(0/-1)", "caution": "Some of these results are doubtful; see the notes after them.", "from_the_vacuum_eV": {"HSE06": -4.58, "screened hybrid": -4.61, "r²SCAN+rVV10": -4.61, "rev-vdW-DF2": -4.65, "r²SCAN+rVV10 with spin–orbit coupling": -4.61}, "above_the_valence_band_eV": {"HSE06": 0.88, "screened hybrid": 1.15, "r²SCAN+rVV10": 0.59, "rev-vdW-DF2": 0.51, "r²SCAN+rVV10 with spin–orbit coupling": 0.59}, "below_the_conduction_band_eV": {"HSE06": 0.72, "screened hybrid": 1.0, "r²SCAN+rVV10": 0.44, "rev-vdW-DF2": 0.28, "r²SCAN+rVV10 with spin–orbit coupling": 0.44}, "notes_on_the_results": {"caution": ["At the charge 0 the same atoms were 0.1 eV lower as another defect, in HSE06, which isn't counted."]}}], "agreement_of_the_methods": "HSE06, r²SCAN+rVV10 and rev-vdW-DF2 agree on the sign of the formation energy from the elements, and span 0.19 eV, or 17% of the largest. HSE06, screened hybrid, r²SCAN+rVV10 and rev-vdW-DF2 agree on its charge at mid-gap, though a level lies close to there. From the vacuum, the 4 functionals' (+1/0) levels span 0.20 eV, or 13% of HSE06's gap. From the vacuum, the 4 functionals' (0/-1) levels span 0.07 eV, or 4% of HSE06's gap.", "states": [{"charge": 1, "method": "HSE06", "net_spin_μB": 0, "structure": "One O lies 0.23 Å inwards and 0.67 Å sideways from a site of P, with 1 H at 0.97 Å and 1 P at 1.65 Å. From it, that site's other neighbours are 2 P at 2.97 and 3.31 Å. One H lies 0.23 Å outwards and 1.30 Å sideways from a site of P, with 1 P at 1.41 Å. One H lies 0.36 Å beyond the sheet's outer plane of atoms, leaning from its nearest atom, with 1 O at 0.97 Å. Of the host's atoms, these have drawn together: P–P from 3.50 to 2.20 Å. The sheet bends by 0.5 Å across the cell.", "Bader_charges_e": ["O -1.39", "H -0.45", "H +0.60"], "one_electron_levels_in_the_gap_eV": {"HSE06": ["1.09: empty, 100% on P", "1.56: empty, 99% on P"], "r²SCAN+rVV10 with spin–orbit coupling": ["0.14 (×2): empty"]}, "charge_correction_eV": 0.62, "nearest_atoms": ["O 0.24 -0.32 1.13", "H -0.75 1.39 1.65", "H 0.51 -1.07 1.67", "P -1.94 2.13 1.59", "P 0.06 -0.62 -0.48", "P 1.65 -3.02 1.13", "P 1.98 2.09 1.24", "P -1.76 2.69 -0.56", "P -3.32 0.41 1.47", "P -1.65 -2.97 1.26", "P 1.66 -2.09 -0.91", "P 3.24 0.25 1.28", "P -1.66 -1.98 -0.73", "P 1.43 2.63 -0.86"], "next_states_found": [{"higher_by_eV": {"HSE06": 0.17}, "net_spin_μB": 0, "structure": "One O lies 1.11 Å outwards and 1.17 Å sideways from a site of P, with 1 H at 0.96 Å and 1 P at 1.64 Å. From it, that site's other neighbours are 2 P at 2.96 and 4.17 Å. One H lies 0.51 Å inwards and 0.86 Å sideways from a site of P, with 1 P at 1.42 Å. One H lies 1.76 Å beyond the sheet's outer plane of atoms, leaning from its nearest atom, with 1 O at 0.96 Å. The sheet bends by 0.3 Å across the cell."}]}, {"charge": 0, "method": "HSE06", "net_spin_μB": 1, "structure": "One O lies 1.11 Å outwards and 1.16 Å sideways from a site of P, with 1 H at 0.96 Å and 1 P at 1.64 Å. From it, that site's other neighbours are 2 P at 2.98 and 4.07 Å. One H lies 0.43 Å inwards and 0.90 Å sideways from a site of P, with 1 P at 1.42 Å. One H lies 1.65 Å outwards and 1.37 Å sideways from a site of P, with 1 O at 0.96 Å. The sheet bends by 0.3 Å across the cell.", "largest_moments_μB": ["P 0.48", "P 0.10", "P 0.09", "P 0.05"], "Bader_charges_e": ["O -1.37", "H -0.44", "H +0.60"], "one_electron_levels_in_the_gap_eV": {"HSE06": ["1.07: down, empty, 95% on P, 5% on H"], "r²SCAN+rVV10 with spin–orbit coupling": ["0.60: empty"]}, "nearest_atoms": ["O -0.76 0.13 2.27", "H 0.86 -0.18 0.64", "H -0.19 0.70 2.80", "P 1.85 0.78 0.99", "P -1.97 1.01 1.60", "P 0.09 -1.64 -1.30", "P 3.44 -0.71 0.92", "P 1.76 1.69 -1.03", "P -3.31 -0.68 1.20", "P -1.51 1.51 -0.59", "P 3.36 -1.53 -1.16"], "next_states_found": [{"higher_by_eV": {"HSE06": 0.05}, "net_spin_μB": 1, "structure": "One O lies 0.85 Å outwards and 0.98 Å sideways from a site of P, with 1 H at 0.97 Å and 1 P at 1.64 Å. From it, that site's other neighbours are 2 P at 3.00 and 3.55 Å. One H lies 1.14 Å outwards and 1.13 Å sideways from a site of P, with 1 O at 0.97 Å. One H lies 0.78 Å inwards and 0.61 Å sideways from a site of P, with 1 P at 1.42 Å. The sheet bends by 0.3 Å across the cell."}, {"higher_by_eV": {"HSE06": 0.05}, "net_spin_μB": 1, "structure": "One O lies 1.16 Å outwards and 1.08 Å sideways from a site of P, with 1 H at 0.96 Å and 1 P at 1.63 Å. From it, that site's other neighbours are 2 P at 3.02 and 4.05 Å. One H lies 0.43 Å inwards and 0.95 Å sideways from a site of P, with 1 P at 1.42 Å. One H lies 0.95 Å outwards and 0.81 Å sideways from a site of P, with 1 O at 0.96 Å. The sheet bends by 0.3 Å across the cell."}]}, {"charge": -1, "method": "HSE06", "net_spin_μB": 0, "structure": "One O lies 0.97 Å outwards and 1.06 Å sideways from a site of P, with 1 H at 1.02 Å and 1 P at 1.60 Å. From it, that site's other neighbours are 2 P at 2.96 and 3.64 Å. One H lies 0.63 Å outwards and 0.98 Å sideways from a site of P, with 1 O at 1.02 Å. One H lies 0.71 Å inwards and 0.68 Å sideways from a site of P, with 1 P at 1.42 Å. The sheet bends by 0.3 Å across the cell.", "Bader_charges_e": ["O -1.43", "H +0.56", "H -0.46"], "one_electron_levels_in_the_gap_eV": {"HSE06": ["0.30: filled, 90% on P, 7% on H"], "r²SCAN+rVV10 with spin–orbit coupling": ["0.23 (×2): filled"]}, "charge_correction_eV": 0.61, "nearest_atoms": ["O -0.56 0.37 2.22", "H 0.36 0.64 1.88", "H 0.19 -1.01 0.44", "P 0.21 -1.22 -0.96", "P -1.77 1.24 1.66", "P 2.09 1.32 1.28", "P -1.47 -2.64 -1.08", "P 1.90 -2.64 -1.07", "P -3.17 -0.40 1.17", "P -1.43 -3.47 0.98", "P 1.87 -3.45 1.00", "P -1.34 1.85 -0.50", "P 3.53 -0.29 1.13", "P 1.95 2.01 -0.76"], "next_states_found": [{"higher_by_eV": {"HSE06": 0.1}, "net_spin_μB": 0, "structure": "One O lies 0.25 Å inwards and 0.86 Å sideways from a site of P, with 1 H at 1.01 Å and 1 P at 1.63 Å. From it, that site's other neighbours are 2 P at 3.05 and 3.35 Å. One H lies 0.41 Å beyond the sheet's outer plane of atoms, leaning from its nearest atom, with 1 P at 1.41 Å. One H lies 0.51 Å sideways from a site of P, with 1 O at 1.01 Å. The sheet bends by 0.3 Å across the cell."}, {"higher_by_eV": {"HSE06": 0.43}, "net_spin_μB": 0, "structure": "One O lies 1.12 Å outwards and 1.21 Å sideways from a site of P, with 1 H at 0.96 Å and 1 P at 1.63 Å. From it, that site's other neighbours are 2 P at 3.01 and 3.76 Å. One H lies 0.32 Å inwards and 0.95 Å sideways from a site of P, with 1 P at 1.43 Å. One H lies 1.56 Å beyond the sheet's outer plane of atoms, leaning from its nearest atom, with 1 O at 0.96 Å. The sheet bends by 0.3 Å across the cell."}]}], "lowest_neutral_shapes_of_the_search": [{"method": "r²SCAN+rVV10, roughly, in the small cell", "above_the_lowest_eV": 0.0, "net_spin_μB": 1, "structure": "One O lies 1.10 Å outwards and 1.17 Å sideways from a site of P, with 1 H at 0.97 Å and 1 P at 1.64 Å. From it, that site's other neighbours are 2 P at 2.94 and 4.12 Å. One H lies 0.52 Å inwards and 0.88 Å sideways from a site of P, with 1 P at 1.42 Å. One H lies 1.58 Å beyond the sheet's outer plane of atoms, leaning from its nearest atom, with 1 O at 0.97 Å. The sheet bends by 0.2 Å across the cell."}, {"method": "r²SCAN+rVV10, roughly, in the small cell", "above_the_lowest_eV": 0.01, "net_spin_μB": 1, "structure": "One O lies 0.78 Å outwards and 0.95 Å sideways from a site of P, with 1 H at 0.99 Å and 1 P at 1.63 Å. From it, that site's other neighbours are 2 P at 2.95 and 3.53 Å. One H lies 0.93 Å outwards and 1.14 Å sideways from a site of P, with 1 O at 0.99 Å. One H lies 0.83 Å inwards and 0.61 Å sideways from a site of P, with 1 P at 1.42 Å. The sheet bends by 0.2 Å across the cell."}, {"method": "r²SCAN+rVV10, roughly, in the small cell", "above_the_lowest_eV": 0.04, "net_spin_μB": 1, "structure": "One O lies 1.12 Å outwards and 1.04 Å sideways from a site of P, with 1 H at 0.97 Å and 1 P at 1.64 Å. From it, that site's other neighbours are 2 P at 2.96 and 4.04 Å. One H lies 0.54 Å inwards and 0.93 Å sideways from a site of P, with 1 P at 1.42 Å. One H lies 0.87 Å outwards and 0.78 Å sideways from a site of P, with 1 O at 0.97 Å. The sheet bends by 0.2 Å across the cell."}, {"method": "r²SCAN+rVV10, roughly, in the small cell", "above_the_lowest_eV": 0.1, "net_spin_μB": 1, "structure": "One O lies 0.61 Å inwards and 0.51 Å sideways from a site of P, with 1 H at 0.98 Å and 1 P at 1.65 Å. From it, that site's other neighbours are 2 P at 2.88 and 3.22 Å. One H lies 0.39 Å outwards and 1.31 Å sideways from a site of P, with 1 P at 1.41 Å. One H lies 0.07 Å outwards and 1.24 Å sideways from a site of P, with 1 O at 0.98 Å. The sheet bends by 0.2 Å across the cell."}], "the_same_neutral_atoms_as_another_defect": {"lower_by_eV": {"HSE06": 0.14, "r²SCAN+rVV10": 0.16}, "method": "HSE06", "net_spin_μB": 1, "structure": "One O lies 1.17 Å beyond the sheet's outer plane of atoms, with 1 H at 0.97 Å and 1 P at 1.64 Å. One H lies 1.39 Å beyond the sheet's outer plane of atoms, leaning from its nearest atom, with 1 O at 0.97 Å. One H lies 0.11 Å outwards and 0.98 Å sideways from a site of P, with 1 P at 1.42 Å. From it, that site's other neighbours are 2 P at 2.40 and 3.02 Å. The sheet bends by 0.2 Å across the cell."}, "run_times": ["r²SCAN+rVV10 single point in our DFT code (48 atoms): 12 s on 4 vCPUs (AMD EPYC).", "r²SCAN+rVV10 rough relaxations of the search, up to eight in turn, in our DFT code, 18 runs (50 atoms): 90 to 1,322 s each on 4 vCPUs (AMD EPYC 9755).", "relaxations with a learned potential, and not DFT (50 atoms): 15 s on one shared H100.", "r²SCAN+rVV10 single point in our DFT code, 5 runs (144 to 146 atoms): 41 to 208 s each on 16 vCPUs (AMD EPYC, AMD EPYC 9755).", "r²SCAN+rVV10 relaxation in our DFT code, 18 runs (146 atoms): 212 to 1,309 s each on 16 vCPUs (AMD EPYC 9755, Intel Xeon Platinum 8375C).", "HSE06 single point in our DFT code (144 atoms): 12 s on one H200.", "HSE06 relaxation in our DFT code, 12 runs (146 atoms): 17 to 39 s each on one H100.", "r²SCAN+rVV10 search for a lower electronic state in our DFT code, 6 runs (146 atoms): 315 to 644 s each on 16 vCPUs (AMD EPYC 9755).", "HSE06 search for a lower electronic state in our DFT code, 6 runs (146 atoms): 37 to 49 s each on one H100.", "r²SCAN+rVV10 search for a lower electronic state in our DFT code, in which at least one calculation stopped for want of memory (146 atoms): 266 s on 16 vCPUs (AMD EPYC 9755).", "r²SCAN+rVV10 search for a lower electronic state in our DFT code (146 atoms): 33 s on one H100.", "screened hybrid single point in our DFT code (144 atoms): 36 s on one H200.", "screened hybrid single point with a search for a lower electronic state in our DFT code, 3 runs (146 atoms): 59 to 139 s each on one H100.", "rev-vdW-DF2 single point in our DFT code (144 atoms): 42 s on 16 vCPUs (AMD EPYC).", "rev-vdW-DF2 relaxation with a search for a lower electronic state in our DFT code, 3 runs (146 atoms): 274 to 721 s each on 16 vCPUs (AMD EPYC 9755).", "r²SCAN+rVV10 spin–orbit single point in our DFT code (144 atoms): 17 s on one H200.", "r²SCAN+rVV10 spin–orbit single point with a search for a lower electronic state in our DFT code, 3 runs (146 atoms): 12 to 33 s each on one H100."]}